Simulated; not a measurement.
{"formula": "La5Al2Bi", "space_group": "I4/mcm", "property": "relaxed structure and formation energy", "method": {"name": "r²SCAN", "program": "dft", "known_error": "On alloys and other crystals with few anions or none in our tests, it missed measured formation enthalpies by 0.05 eV per atom and volumes by 1.5% on average. Its competing phases and elements may have used any of our builds. Put on one zero, their energies agreed within 0.13 meV per atom in nine of ten, but about one magnetic run in fifty ended in another state."}, "notes": ["A learned potential took the relaxation's first steps, and DFT finished it. No distortion of lower symmetry was looked for, except any that an order of spins or orbitals brings, so the crystal may be unstable against one.", "The values with spin–orbit coupling rest on a further run, with no atom moved and the spins started along c. All the others leave it out.", "The hull is built from a list of measured and predicted phases of these elements, in the same method. Most of those were relaxed by a learned potential and then loosely by DFT, which in a few left the potential's cell as it was.", "Without spin–orbit coupling, which lowers free atoms of Tl, Pb, Bi and Po, the cohesive energy is too high.", "The states at the Fermi level are averaged over about 0.1 eV.", "A label such as La1 counts that element's sites, in the structure's order.", "The formation energy is relative to double hcp La, fcc Al and rhombohedral Bi.", "Our list of phases has no other structure of this formula, so none was compared.", "r²SCAN can give a metal moments that are too large, or that the real one lacks, and can choose the wrong order."], "structure": {"cell": {"a": 8.491, "c": 14.35}, "sites": [["La", "4c", 0, 0, 0], ["La", "16l", 0.1709, 0.6709, 0.1464], ["Al", "8h", 0.383, 0.883, 0], ["Bi", "4a", 0, 0, 0.25]], "relaxed_in": "r²SCAN", "before_relaxation": {"source": "a calculated one from the Alexandria database", "space_group": "I4/mcm", "cell": {"a": 8.647, "c": 13.614}, "sites": [["La", "4c", 0, 0, 0], ["La", "16l", 0.17, 0.67, 0.1475], ["Al", "8h", 0.3784, 0.8784, 0], ["Bi", "4a", 0, 0, 0.25]]}}, "values": {"formation_energy_eV_per_atom": -0.56, "energy_above_hull_meV_per_atom": 23, "cohesive_energy_eV_per_atom": 4.2, "band_gap_eV": 0.0, "states_at_fermi_level_per_eV_per_atom": 0.84, "unenhanced_sommerfeld_coefficient_mJ_per_K2_per_mol_of_atoms": 1.99, "density_g_per_cm3": 6.15, "volume_Å3_per_atom": 32.33, "magnetic_order": "ferromagnetic", "kind_of_order_is_decided_in_this_method": true, "net_moment_μB_per_formula_unit": 0.98, "formation_energy_with_spin_orbit_eV_per_atom": -0.553, "band_gap_with_spin_orbit_eV": 0.0, "states_at_fermi_level_with_spin_orbit_per_eV_per_atom": 0.84, "dimensions_of_bonding": 3, "is_polar": false, "nearest_neighbours_Å": {"Al–Al": 2.81, "La–Al": 3.26, "La–Bi": 3.48}, "neighbours": {"La1": "4 Al at 3.40 Å, 2 Bi at 3.59 Å and 8 La at 3.79 Å", "La2": "3 Al (2 at 3.26 and 1 at 3.30 Å), 2 Bi at 3.48 Å and 7 La at 3.53 to 4.20 Å", "Al": "1 Al at 2.81 Å and 8 La (4 at 3.26, 2 at 3.30 and 2 at 3.40 Å)", "Bi": "10 La (8 at 3.48 and 2 at 3.59 Å)"}, "lowest_mixture_of_other_formulas": [{"formula": "LaAl", "space_group": "Cmcm", "share_of_atoms": 0.375, "formation_energy_eV_per_atom": -0.466, "structure_is_from": "the Materials Project"}, {"formula": "La2Bi", "space_group": "I4/mmm", "share_of_atoms": 0.375, "formation_energy_eV_per_atom": -0.917, "structure_is_from": "the Materials Project"}, {"formula": "La3Al", "space_group": "P6_3/mmc", "share_of_atoms": 0.25, "formation_energy_eV_per_atom": -0.259, "structure_is_from": "the Materials Project"}], "energy_above_that_mixture_meV_per_atom": 23}, "run_times": {"relaxation_and_ground_state": ["The learned potential PET-MAD, first guess at the structure, which DFT may not use (16 atoms): 15 s on 4 vCPUs (AMD EPYC).", "r²SCAN single point, 4 runs (16 atoms): from 13 s (75 k-points, light settings) to 60 s (3×3×3 k-mesh, spin-polarised) on 4 vCPUs (AMD EPYC), summing to 2.7 min.", "r²SCAN single point, 9 runs (spin-polarised): from 20 s (32 atoms, 32 k-points, light settings) to 2.6 min (64 atoms, 50 k-points) on 16 vCPUs, summing to 8.9 min.", "r²SCAN relaxation, 7 runs (spin-polarised): from 36 s (16 atoms, 75 k-points, 5 steps) to 5.2 min (32 atoms, 50 k-points, 5 steps) on 16 vCPUs (AMD EPYC), summing to 20 min.", "r²SCAN single point, 3 runs (spin-polarised): from 56 s (16 atoms, 75 k-points, light settings) to 9.4 min (32 atoms, 96 k-points) on 16 vCPUs (AMD EPYC), summing to 20 min.", "r²SCAN single point, 2 runs (64 atoms, 50 k-points, spin-polarised): 21 to 22 min each on 32 vCPUs (AMD EPYC).", "r²SCAN relaxation (32 atoms, 36 k-points, spin-polarised, 4 steps): 16 min on 16 vCPUs (AMD EPYC).", "r²SCAN relaxation (64 atoms, 18 k-points, spin-polarised, 7 steps): 48 min on 32 vCPUs (AMD EPYC).", "r²SCAN single point with band energies (16 atoms, 200 k-points, bands at 61 k-points, spin-polarised): 73 s on 16 vCPUs (AMD EPYC).", "r²SCAN single point with density of states (16 atoms, 75 k-points, 600-point k-mesh for the density of states, spin-polarised): 34 s on 16 vCPUs (AMD EPYC).", "r²SCAN+SOC single point with density of states (16 atoms, 75 k-points, 600-point k-mesh for the density of states): 2.7 min on 16 vCPUs (AMD EPYC).", "Together these used 67 vCPU-hours."]}}